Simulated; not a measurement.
{"formula": "Pd6Zn5", "space_group": "Immm", "property": "electric field gradients and quadrupole couplings", "method": {"name": "r²SCAN", "program": "dft", "known_error": "In our tests on 74 crystals, 83 quadrupole couplings of various elements lay typically 10% from the measured ones, and within 25% four times in five, though small ones can be far off."}, "caution": "Some of these results are doubtful; see the notes after them.", "values": {"sites": null}, "structure": {"cell": {"a": 4.234, "b": 5.978, "c": 12.643}, "sites": [["Pd", "4g", 0, 0.2575, 0], ["Pd", "8l", 0, 0.2454, 0.3358], ["Zn", "2b", 0, 0.5, 0.5], ["Zn", "4i", 0, 0, 0.165], ["Zn", "4j", 0.5, 0, 0.3326]], "relaxed_in": "r²SCAN", "starting_structure": "a calculated one from the Alexandria database"}, "ground_state": {"method": "r²SCAN", "program": "dft", "energy_above_hull_meV_per_atom": 46, "magnetic_order": "none"}, "notes_on_the_results": {"notes": ["The gradients are for atoms at rest. Vzz is the tensor's principal value of largest size, in 10²¹ V/m², and η its asymmetry. C_Q is the size of eQVzz/h, for ⁶⁷Zn, which has spin 5/2 and Q = +122 mb (Stone, IAEA, INDC(NDS)-0833, 2021). A site's number counts its element's sites in the structure's order. None is given as a value, since a gradient at Zn didn't settle.", "The gradient at Zn1 didn't settle, since its Vzz of about +0.27 changes by 0.12 on a coarser mesh of k-points.", "The gradient at Zn2 didn't settle, since its Vzz of about +0.12 changes by 0.05 on a coarser mesh of k-points.", "The gradient at Zn3 didn't settle, since its Vzz of about −0.26 changes by 0.08 on a coarser mesh of k-points.", "Vzz at other sites: Pd1 −0.35, Pd2 +0.42. Vzz at Pd is unsure, since it changes much with the k-points.", "At another element's site that isn't called unsure, a coarser mesh of k-points may change the gradient by up to a quarter, or by 0.04 × 10²¹ V/m² where it is small."]}, "run_times": {"this_property": ["r²SCAN single point with electric field gradients (11 atoms, 1,125 k-points): 12 s on 16 vCPUs (AMD EPYC).", "r²SCAN single point with electric field gradients (11 atoms, 540 k-points): 25 s on 4 vCPUs (AMD EPYC).", "Together these used 4.9 vCPU-minutes."]}}